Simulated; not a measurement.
{"formula": "Cs2Sr2BiAs", "space_group": "P4mm", "property": "Bader charges", "method": {"name": "r²SCAN+rVV10, with Bader's analysis of the density", "program": "our DFT code", "known_error": "In our tests on over 100 crystals, our DFT code's and VASP's mean charges of an element differed by 0.01 e in the median, and by about 0.3 e at most, in perchlorates, where our DFT code's match a calculation with all the electrons."}, "notes": ["A Bader charge is not an oxidation state: in a salt it's usually smaller, and in an alloy it also counts how the atoms share the space.", "Our own script averages the atoms' charges, and gives any maximum of the density on a bond between two like atoms of a non-metal or metalloid to those atoms.", "The values leave out spin–orbit coupling.", "The remaining notes are on the crystal's structure and ground state.", "Without spin–orbit coupling, the gap in r²SCAN+rVV10 of a compound of Pb, Bi or Po can be far wider than the real one, as it is in PbTe and Bi₂Te₃.", "With spin–orbit coupling a gap in r²SCAN+rVV10 is usually too narrow, so it needn't be nearer the real one than the gap without."], "structure": {"cell": {"a": 5.572, "c": 8.637}, "sites": [["Cs", "1a", 0, 0, 0], ["Cs", "1b", 0.5, 0.5, 0.2515], ["Sr", "2c", 0.5, 0, 0.6469], ["Bi", "1a", 0, 0, 0.4314], ["As", "1b", 0.5, 0.5, 0.8159]], "relaxed_in": "r²SCAN+rVV10", "starting_structure": "a calculated one from the Open Quantum Materials Database"}, "values": {"mean_charges_e": {"Cs": 0.68, "Sr": 1.33, "Bi": -1.97, "As": -2.05}, "mean_basin_volumes_Å3": {"Cs": 45.8, "Sr": 23.2, "Bi": 68.8, "As": 58.9}}, "ground_state": {"method": "r²SCAN+rVV10", "program": "our DFT code", "energy_above_hull_meV_per_atom": 19, "magnetic_order": "none"}, "run_times": {"this_property": ["Our DFT code, r²SCAN+rVV10 single point with Bader charges (6 atoms, 150 k-points): 22 s on 4 vCPUs (Intel Xeon)."]}}